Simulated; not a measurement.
{"formula": "Ti2IrPdCu2Al2", "space_group": "P-4m2", "property": "relaxed structure and formation energy", "method": {"name": "r²SCAN", "program": "dft", "known_error": "On alloys and other crystals with few anions or none in our tests, it missed measured formation enthalpies by 0.05 eV per atom and volumes by 1.5% on average. Its competing phases and elements may have used any of our builds. Put on one zero, their energies agreed within 0.13 meV per atom in nine of ten, but about one magnetic run in fifty ended in another state."}, "notes": ["A learned potential took the relaxation's first steps, and DFT finished it. No distortion of lower symmetry was looked for, except any that an order of spins or orbitals brings, so the crystal may be unstable against one.", "The values with spin–orbit coupling rest on a further run, with no atom moved. All the others leave it out.", "The hull is built from a list of measured and predicted phases of these elements, in the same method. Most of those were relaxed by a learned potential and then loosely by DFT, which in a few left the potential's cell as it was.", "In our tests the cohesive energies of 22 transition metals missed by 0.4 eV per atom on average, and a compound carries its elements' errors in proportion.", "The states at the Fermi level are averaged over about 0.1 eV.", "A label such as Cu1 counts that element's sites, in the structure's order.", "Our list of phases has no other structure of this formula, so none was compared."], "structure": {"cell": {"a": 4.3, "c": 6.088}, "sites": [["Ti", "2g", 0, 0.5, 0.2435], ["Ir", "1a", 0, 0, 0], ["Pd", "1c", 0.5, 0.5, 0.5], ["Cu", "1b", 0.5, 0.5, 0], ["Cu", "1d", 0, 0, 0.5], ["Al", "2g", 0, 0.5, 0.7501]], "relaxed_in": "r²SCAN", "before_relaxation": {"source": "a calculated one from the Open Quantum Materials Database", "space_group": "P-4m2", "cell": {"a": 4.321, "c": 6.116}, "sites": [["Ti", "2g", 0, 0.5, 0.2437], ["Ir", "1a", 0, 0, 0], ["Pd", "1c", 0.5, 0.5, 0.5], ["Cu", "1b", 0.5, 0.5, 0], ["Cu", "1d", 0, 0, 0.5], ["Al", "2g", 0, 0.5, 0.7509]]}}, "values": {"formation_energy_eV_per_atom": -0.645, "energy_above_hull_meV_per_atom": 25, "cohesive_energy_eV_per_atom": 5.09, "band_gap_eV": 0.0, "states_at_fermi_level_per_eV_per_atom": 0.57, "unenhanced_sommerfeld_coefficient_mJ_per_K2_per_mol_of_atoms": 1.33, "density_g_per_cm3": 8.49, "volume_Å3_per_atom": 14.07, "magnetic_order": "none", "formation_energy_with_spin_orbit_eV_per_atom": -0.643, "band_gap_with_spin_orbit_eV": 0.0, "states_at_fermi_level_with_spin_orbit_per_eV_per_atom": 0.55, "dimensions_of_bonding": 3, "is_polar": false, "nearest_neighbours_Å": {"Ti–Cu": 2.61, "Ti–Ir": 2.61, "Cu–Al": 2.63, "Ir–Al": 2.63, "Pd–Al": 2.63}, "neighbours": {"Ti": "2 Ir at 2.61 Å, 4 Cu (2 at 2.61 and 2 at 2.66 Å), 2 Pd at 2.66 Å and 6 Al (1 at 3.00, 4 at 3.04 and 1 at 3.08 Å)", "Ir": "4 Ti at 2.61 Å, 4 Al at 2.63 Å and 6 Cu at 3.04 Å", "Pd": "4 Al at 2.63 Å, 4 Ti at 2.66 Å and 6 Cu at 3.04 Å", "Cu1": "4 Ti at 2.61 Å, 4 Al at 2.63 Å, 4 Ir at 3.04 Å and 2 Pd at 3.04 Å", "Cu2": "4 Al at 2.63 Å, 4 Ti at 2.66 Å, 4 Pd at 3.04 Å and 2 Ir at 3.04 Å", "Al": "2 Ir at 2.63 Å, 4 Cu at 2.63 Å, 2 Pd at 2.63 Å and 6 Ti (1 at 3.00, 4 at 3.04 and 1 at 3.08 Å)"}, "lowest_mixture_of_other_formulas": [{"formula": "Ti13Ir8Al9", "space_group": "R3m", "share_of_atoms": 0.469, "formation_energy_eV_per_atom": -0.921, "structure_is_by_analogy": true}, {"formula": "PdAl", "space_group": "P2_13", "share_of_atoms": 0.219, "formation_energy_eV_per_atom": -0.926, "structure_is_from": "the Materials Project"}, {"formula": "TiCu4", "space_group": "Pnma", "share_of_atoms": 0.156, "formation_energy_eV_per_atom": -0.091, "structure_is_from": "the Materials Project"}, {"formula": "Cu", "share_of_atoms": 0.109}, {"formula": "TiPdCu", "space_group": "Pnma", "share_of_atoms": 0.047, "formation_energy_eV_per_atom": -0.456, "structure_is_by_analogy": true}], "energy_above_that_mixture_meV_per_atom": 25}, "notes_on_the_results": {"notes": ["The formation energy is relative to ω-Ti (lower in r²SCAN than its usual form), fcc Ir, fcc Pd (ferromagnetic in r²SCAN, unlike the real metal; the moments lower that metal by about 10 meV per Pd atom), fcc Cu and fcc Al.", "No lower state came from starting with parallel or opposed spins."]}, "run_times": {"relaxation_and_ground_state": ["The learned potential PET-MAD, first guess at the structure, which DFT may not use (8 atoms): 14 s on 4 vCPUs (Intel Xeon).", "r²SCAN single point, 11 runs: from 8 s (8 atoms, 256 k-points, light settings) to 43 s (16 atoms, 128 k-points, spin-polarised, light settings) on 4 vCPUs (AMD EPYC), summing to 3.9 min.", "r²SCAN relaxation (8 atoms, 360 k-points, 5 steps): 21 s on 4 vCPUs (AMD EPYC).", "r²SCAN relaxation (8 atoms, 768 k-points, 4 steps): 15 s on 16 vCPUs (AMD EPYC).", "r²SCAN single point with band energies (8 atoms, 392 k-points, bands at 193 k-points): 28 s on 4 vCPUs (AMD EPYC).", "r²SCAN single point with density of states (8 atoms, 245 k-points, 1,960-point k-mesh for the density of states): 18 s on 4 vCPUs (AMD EPYC).", "r²SCAN+SOC single point with density of states (8 atoms, 245 k-points, 1,960-point k-mesh for the density of states): 27 s on 16 vCPUs (AMD EPYC).", "Together these used 32 vCPU-minutes."]}}